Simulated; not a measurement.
{"formula": "LiVO(PO4)·2H2O", "space_group": "Cmce", "property": "band gap", "method": {"name": "HSE06, without phonons or spin–orbit coupling", "program": "dft", "known_error": "In our tests on seven magnetic oxides of Ti or V, HSE06's gap was 0.9 to 2.2 eV wider than the measured one."}, "notes": ["The least direct gap is taken within one spin.", "HSE06's band edges were sought on its k-mesh, at points where the ground state's bands lie at or near their edges, and where its own levels pointed to a narrower gap. So a place that symmetry doesn't fix is usually taken from those bands, and is only rough.", "Excitations within a partly filled d shell can absorb light far below this gap.", "Coordinates of k are in the reciprocal axes of the conventional cell.", "The remaining notes are on the crystal's structure and ground state.", "r²SCAN+U can choose the wrong magnetic order, or give one to a crystal that really has none.", "A U can give moments to a compound with one d electron that really has none, as it does the metal SrVO₃, and VO₂, whose ions really pair."], "caution": "The crystal's structure or ground state is in some doubt; see the notes after the results.", "structure": {"cell": {"a": 8.984, "b": 8.997, "c": 12.684}, "sites": [["Li", "8f", 0, 0.1211, 0.0662], ["V", "8f", 0, 0.1206, 0.7092], ["H", "16g", 0.0835, 0.1472, 0.4632], ["H", "16g", 0.2278, 0.0177, 0.939], ["P", "8e", 0.25, 0.1262, 0.25], ["O", "8d", 0.1638, 0, 0], ["O", "8f", 0, 0.1056, 0.8337], ["O", "8f", 0, 0.1675, 0.5096], ["O", "16g", 0.1485, 0.2202, 0.1794], ["O", "16g", 0.1574, 0.0293, 0.327]], "relaxed_in": "r²SCAN+U (U = 1 eV on V)", "starting_structure": "a measured one from the Crystallography Open Database"}, "values": {"band_gap_eV": 3.9, "gap_type": "indirect", "valence_top_at": "Γ", "conduction_bottom_at": "zone-boundary point k = (0, 1, 0)", "least_direct_gap_eV": 4.11, "least_direct_gap_at": "near k = (0.2, 0.27, 0.08)", "sizes_of_the_largest_moments_within_atomic_spheres_μB": {"V": 0.71, "O": 0.11}}, "ground_state": {"method": "r²SCAN+U", "program": "dft", "energy_above_hull_meV_per_atom": 16, "band_gap_eV": 2.21, "magnetic_order": "ferromagnetic", "kind_of_order_is_decided_in_this_method": false}, "notes_on_the_results": {"notes": ["Both edges belong to the majority spin.", "The remaining notes are on the crystal's structure and ground state.", "The magnetic order is undecided, since the lowest states are too close to rank with confidence.", "The gap depends on the order: in r²SCAN+U and on the same k-points, another state, with opposed spins and no net moment, has a gap that is 0.28 eV wider."]}, "run_times": {"this_property": ["HSE06 single point with band energies (56 atoms, 16 k-points, bands at 4 k-points, spin-polarised): 91 s on 16 vCPUs (AMD EPYC)."]}}